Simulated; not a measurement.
{"material": "amorphous Si₆₄Al₃₆ oxynitride with 42% N", "family": "silicate glasses and oxynitrides", "design": {"base": "Si", "second": "Al", "second_percent": 36, "third": null, "third_percent": 0, "fourth": null, "fourth_percent": 0, "nitrogen": 42}, "nominal_atomic_percent": {"Al": 14.38, "N": 25.23, "O": 34.84, "Si": 25.56}, "method": "One cell of this glass, which learned potentials quenched from the melt and DFT then relaxed. One cell's values scatter about the glass's. Springs kept the hot anions from pairing. So fast a quench leaves more disorder than a real glass has, and the composition may really crystallise or unmix. VASP then calculated the cells in r²SCAN+rVV10 at one k-point, without spin. A cell counts as relaxed if no force is over 0.15 eV/Å. A learned potential proposes how the ions follow a strain or a field, and directions in which it slides are pinned. That can leave one cell's modulus a fifth too high. The moduli are Voigt's averages, an upper bound. Neighbours are counted within 1.32 times the cation's usual distance to its three nearest anions, and their means are over the cations. The mean bond length averages each kind of bond's median. The formation energy is from the elements' crystals and molecules, whose runs had their own cutoff and k-meshes, with no correction. The electrons' responses are plain r²SCAN's. The spectrum is of independent electrons on a finer mesh, with the empty bands raised by HSE06's shift. Tauc's line is fitted where α is 30,000 to 200,000 per cm, and no gap is given where it ends well below the cells' lowest transitions. The index is at 633 nm, from ε∞ in a finite field, with that spectrum's dispersion.", "check_against_measurements": {"summary": "Against measurements on dense films and bulk glasses of oxides and oxynitrides, this method's mean error, and its root-mean-square error in a change, were: density 1% low and 5% (45 cases); Young's modulus 18% low and 21% (29 cases); index 1% high and 3% (34 cases); dielectric constant κ 3% low and 37% (76 cases); Tauc gap 13% low and 23% (31 cases, and 1 with no value). Over amorphous materials of all sorts, they were 1% high and 2% for 50 bond lengths, and 1% high and 13% for 53 coordination numbers. No formation energy or thermal conductivity was compared.", "properties": {"density": {"bar": "met", "least_change_taken_as_resolved": "12%"}, "Young's modulus": {"bar": "missed, with an error in a change of 21% (23% among films), against a bar of 11% and 64% for predicting no change", "least_change_taken_as_resolved": "26%"}, "refractive index": {"bar": "missed, with an error in a change of 4.1% among films, against a bar of 3.5% and 19% for predicting no change", "least_change_taken_as_resolved": "7%"}, "dielectric constant κ": {"bar": "missed, with an error in a change of 37% (45% among films), against a bar of 15% and 90% for predicting no change", "least_change_taken_as_resolved": "57%"}, "Tauc gap": {"bar": "missed, with an error in a change of 23%, against a bar of 9% and 39% for predicting no change", "least_change_taken_as_resolved": "26%"}, "mean bond length": {"bar": "missed, with an error in a change of 2.7% among films, against a bar of 2% and 22% for predicting no change", "least_change_taken_as_resolved": "4%"}, "mean coordination number": {"bar": "missed, with an error in a change of 13% (15% among films), against a bar of 10% and 69% for predicting no change", "least_change_taken_as_resolved": "17%"}}}, "atoms_in_the_cell": {"Al": 14, "N": 24, "O": 35, "Si": 25}, "density_g_per_cm3": 2.98, "youngs_modulus_gpa": 179.851, "mean_coordination": 4.128, "mean_bond_length_angstrom": 1.748, "formation_energy_ev_per_atom": -2.196, "bulk_modulus_gpa": 130.968, "shear_modulus_gpa": 70.745, "failures": [], "structure_from_the_learned_potential": {"cubic_cell_side_angstrom": 10.331, "positions_angstrom": {"Al": [[8.709, 9.671, 9.401], [8.937, 10.085, 4.649], [3.373, 7.182, 5.443], [7.992, 6.572, 8.203], [4.23, 10.143, 6.828], [5.154, 3.588, 9.197], [2.681, 8.918, 9.23], [1.574, 5.927, 0.134], [5.114, 2.342, 1.447], [6.518, 5.352, 1.079], [7.336, 0.107, 2.007], [6.178, 7.767, 6.538], [6.481, 2.764, 6.393], [5.801, 6.427, 3.94]], "N": [[2.837, 10.039, 0.458], [8.894, 10.1, 2.822], [3.653, 8.135, 2.26], [3.369, 5.635, 6.559], [6.365, 2.364, 4.577], [0.938, 8.759, 2.493], [2.001, 7.081, 4.249], [4.508, 0.235, 5.049], [5.696, 4.015, 2.37], [7.181, 9.822, 5.266], [4.258, 2.275, 10.163], [4.117, 5.768, 3.742], [0.142, 9.04, 5.273], [3.616, 7.412, 8.655], [8.9, 5.494, 7.034], [7.004, 1.918, 1.811], [1.554, 1.6, 9.244], [3.966, 3.272, 4.859], [9.528, 6.547, 4.151], [5.178, 7.851, 5.009], [10.106, 10.183, 0.232], [8.611, 3.605, 3.503], [5.982, 9.421, 2.672], [9.095, 7.818, 9.055]], "O": [[0.137, 3.157, 7.867], [7.091, 5.707, 4.852], [8.334, 5.546, 1.794], [2.412, 6.005, 1.582], [1.36, 0.902, 6.582], [0.991, 2.256, 1.295], [0.868, 2.372, 3.773], [0.46, 4.637, 2.545], [3.527, 0.086, 8.451], [10.21, 5.688, 0.046], [1.395, 7.724, 9.968], [5.724, 9.238, 7.383], [5.171, 5.344, 10.01], [5.497, 8.034, 0.103], [4.365, 1.593, 2.81], [2.885, 3.66, 2.43], [5.959, 1.262, 7.152], [2.815, 8.914, 6.292], [1.023, 9.181, 8.047], [9.191, 2.294, 10.166], [8.252, 10.26, 7.826], [6.155, 6.753, 8.033], [7.999, 3.049, 7.064], [6.766, 3.156, 9.825], [7.907, 7.574, 6.447], [7.582, 6.04, 9.991], [9.201, 1.38, 5.168], [6.054, 6.781, 2.176], [1.102, 6.692, 7.632], [2.417, 5.071, 9.197], [2.715, 2.988, 7.202], [10.15, 3.835, 5.524], [9.0, 7.951, 1.307], [5.157, 3.732, 7.347], [7.44, 0.279, 0.071]], "Si": [[9.352, 3.883, 6.947], [3.117, 1.102, 9.773], [4.75, 1.758, 4.375], [9.847, 9.335, 1.698], [5.707, 9.475, 4.413], [0.519, 7.821, 4.107], [9.759, 2.674, 4.475], [1.392, 2.172, 7.663], [5.29, 8.202, 1.732], [0.282, 1.481, 0.067], [4.133, 4.146, 3.363], [5.076, 6.892, 9.299], [9.32, 5.121, 3.056], [0.389, 7.753, 8.638], [2.625, 6.127, 7.997], [1.325, 3.246, 2.504], [7.648, 1.984, 0.186], [2.416, 9.148, 1.779], [1.277, 9.609, 6.408], [8.482, 6.292, 5.563], [8.946, 6.589, 0.42], [2.939, 6.671, 2.911], [7.026, 3.031, 3.184], [6.956, 10.326, 6.896], [3.726, 3.977, 6.408]]}}, "structure_relaxed_by_dft": {"cubic_cell_side_angstrom": 10.326, "positions_angstrom": {"Al": [[8.703, 9.675, 9.403], [8.939, 10.087, 4.651], [3.371, 7.162, 5.425], [7.985, 6.571, 8.2], [4.215, 10.121, 6.822], [5.146, 3.596, 9.193], [2.681, 8.909, 9.225], [1.574, 5.911, 0.129], [5.111, 2.344, 1.443], [6.52, 5.344, 1.079], [7.334, 0.107, 2.012], [6.168, 7.751, 6.541], [6.476, 2.765, 6.397], [5.8, 6.426, 3.94]], "N": [[2.843, 10.032, 0.451], [8.892, 10.103, 2.827], [3.653, 8.133, 2.257], [3.362, 5.628, 6.545], [6.357, 2.361, 4.583], [0.941, 8.764, 2.498], [1.994, 7.073, 4.239], [4.501, 0.233, 5.05], [5.691, 4.014, 2.369], [7.181, 9.825, 5.264], [4.261, 2.273, 10.153], [4.112, 5.773, 3.751], [0.137, 9.038, 5.269], [3.617, 7.404, 8.641], [8.906, 5.497, 7.042], [7.009, 1.92, 1.815], [1.554, 1.594, 9.237], [3.959, 3.271, 4.854], [9.524, 6.546, 4.155], [5.174, 7.849, 5.005], [10.102, 10.181, 0.235], [8.607, 3.603, 3.503], [5.984, 9.414, 2.676], [9.088, 7.813, 9.07]], "O": [[0.138, 3.142, 7.852], [7.091, 5.707, 4.847], [8.328, 5.544, 1.791], [2.431, 5.998, 1.566], [1.372, 0.897, 6.574], [0.991, 2.271, 1.284], [0.873, 2.375, 3.77], [0.461, 4.648, 2.549], [3.521, 0.083, 8.436], [10.205, 5.683, 0.041], [1.403, 7.714, 9.964], [5.72, 9.23, 7.371], [5.166, 5.344, 10.007], [5.499, 8.039, 0.101], [4.37, 1.587, 2.803], [2.889, 3.657, 2.43], [5.954, 1.266, 7.158], [2.812, 8.897, 6.278], [1.023, 9.177, 8.04], [9.181, 2.292, 10.154], [8.247, 10.251, 7.826], [6.153, 6.749, 8.036], [7.998, 3.055, 7.053], [6.755, 3.17, 9.836], [7.898, 7.571, 6.452], [7.572, 6.043, 9.989], [9.214, 1.383, 5.18], [6.045, 6.772, 2.176], [1.099, 6.691, 7.627], [2.421, 5.057, 9.184], [2.731, 2.976, 7.208], [10.15, 3.851, 5.515], [9.001, 7.946, 1.317], [5.16, 3.74, 7.343], [7.429, 0.276, 0.076]], "Si": [[9.355, 3.888, 6.944], [3.118, 1.097, 9.768], [4.735, 1.754, 4.372], [9.845, 9.337, 1.705], [5.705, 9.473, 4.413], [0.519, 7.823, 4.101], [9.76, 2.677, 4.475], [1.4, 2.163, 7.656], [5.289, 8.2, 1.733], [0.282, 1.484, 0.062], [4.134, 4.154, 3.362], [5.07, 6.892, 9.301], [9.313, 5.125, 3.062], [0.385, 7.752, 8.64], [2.624, 6.12, 7.984], [1.326, 3.253, 2.5], [7.639, 1.988, 0.19], [2.417, 9.148, 1.779], [1.277, 9.599, 6.401], [8.485, 6.29, 5.57], [8.942, 6.592, 0.416], [2.936, 6.668, 2.902], [7.021, 3.028, 3.192], [6.95, 10.324, 6.894], [3.724, 3.973, 6.4]]}}, "run_times": ["melt and quench on the learned potential PET-MAD-S 1.6 (with VASP's single points, to correct its pressure), 6 runs (98 to 103 atoms): 5,895 to 10,337 s each on 4 vCPUs (AMD EPYC).", "r²SCAN+rVV10 relaxation in VASP, 6 runs (98 to 103 atoms): 246 to 343 s each on 16 vCPUs (AMD EPYC, Intel Xeon).", "r²SCAN response to a field in VASP, 4 runs (100 to 103 atoms): 500 to 1,128 s each on 16 vCPUs (AMD EPYC, Intel Xeon).", "r²SCAN+rVV10 force constants in VASP, 4 runs (100 to 103 atoms): 442 to 687 s each on 16 vCPUs (AMD EPYC).", "r²SCAN+rVV10 elastic constants in VASP, 6 runs (98 to 103 atoms): 570 to 744 s each on 16 vCPUs (AMD EPYC, Intel Xeon).", "HSE06 levels in VASP, 4 runs (100 to 103 atoms): 86 to 124 s each on 16 vCPUs (AMD EPYC, Intel Xeon).", "r²SCAN optical spectrum in VASP, 4 runs (100 to 103 atoms): 279 to 640 s each on 16 vCPUs (AMD EPYC, Intel Xeon)."]}